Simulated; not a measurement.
{"formula": "PtAg3", "space_group": "Pm-3m", "property": "shifts of the vibrations at Γ with pressure", "method": {"name": "harmonic modes at Γ, from force constants by perturbation theory in r²SCAN, in cells with 2% less and more volume, with the shape and atoms relaxed", "program": "The DFT code, with our own scripts for the modes and their slopes", "known_error": "In our only test on a metal, Sb, the slope was nearly twice the measured one, while in 14 insulators without moments, half of 62 measured slopes, all under 10 cm⁻¹ per GPa, were met within 0.4."}, "notes": ["A Grüneisen parameter is −d ln ν/d ln V, and a slope is that times the frequency over the bulk modulus, both at zero pressure and 0 K.", "In our tests, two codes' Grüneisen parameters differed by up to 0.15 for lines above 170 cm⁻¹, and mostly by up to 0.4 for those from 90 to 150, and none under 90 was compared. For a line near 90 cm⁻¹ that pressure softens fast, they were −5.9 and −4.4.", "The k-points can move a metal's low modes far: in our tests a denser mesh raised one by half in one metal, and made a large imaginary one real in another.", "The values leave out spin–orbit coupling."], "caution": "Some of these results are doubtful; see the notes after them.", "structure": {"cell": {"a": 4.051}, "sites": [["Pt", "1a", 0, 0, 0], ["Ag", "3c", 0, 0.5, 0.5]], "relaxed_in": "r²SCAN", "starting_structure": "a calculated one from the Materials Project"}, "values": {"highest_mode_slope_cm-1_per_GPa": 3.4, "highest_mode_gruneisen_parameter": 2.65, "least_gruneisen_parameter_of_modes_from_50_cm-1": 2.4, "modes": [{"frequency_cm-1": 111, "symmetry": "T1u", "allowed_in": "infrared", "gruneisen_parameter": 2.4, "slope_cm-1_per_GPa": 1.9, "kinetic_energy_and_motion": "Ag 50%, Pt 50%"}, {"frequency_cm-1": 118, "symmetry": "T2u", "allowed_in": "neither Raman nor infrared", "gruneisen_parameter": 2.8, "slope_cm-1_per_GPa": 2.4, "kinetic_energy_and_motion": "Ag 100%"}, {"frequency_cm-1": 176, "symmetry": "T1u", "allowed_in": "infrared", "gruneisen_parameter": 2.65, "slope_cm-1_per_GPa": 3.4, "kinetic_energy_and_motion": "Ag 88%"}], "bulk_modulus_GPa": 136}, "ground_state": {"method": "r²SCAN", "program": "dft", "energy_above_hull_meV_per_atom": 27, "magnetic_order": "none"}, "notes_on_the_results": {"notes": ["If it's really a metal, free electrons largely hide the infrared lines.", "A separate calculation of its harmonic spectrum, by frozen waves, found no imaginary mode at its own wavevectors."]}, "run_times": {"this_property": ["r²SCAN relaxation in a fixed cell, 3 runs (4 atoms, 3,456 k-points, 1 step): 10 to 11 s each on 4 vCPUs (AMD EPYC), summing to 32 s.", "r²SCAN DFPT Γ-point phonons with their ground state, 3 runs (4 atoms, 3,456 k-points): 3.2 to 6.2 min each on 16 vCPUs, summing to 15 min.", "Together these used 4.0 vCPU-hours."]}}